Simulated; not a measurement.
{"formula": "Sc6RuPt5", "space_group": "Cmmm", "property": "Bader charges", "method": {"name": "r²SCAN, with Bader's analysis of the density", "program": "our DFT code", "known_error": "In our tests on over 100 crystals, our DFT code's and VASP's mean charges of an element differed by 0.01 e in the median, and by about 0.3 e at most, in perchlorates, where our DFT code's match a calculation with all the electrons."}, "notes": ["Sites are numbered by element in the order of the structure's list, and are given only where an element's atoms differ by 0.05 e or more.", "A Bader charge is not an oxidation state: in a salt it's usually smaller, and in an alloy it also counts how the atoms share the space.", "Our own script averages the atoms' charges, and gives any maximum of the density on a bond between two like atoms of a non-metal or metalloid to those atoms.", "Electrons between the atoms, as in an electride, count as an atom's unless the density has a maximum there.", "The values leave out spin–orbit coupling."], "structure": {"cell": {"a": 4.627, "b": 13.889, "c": 6.51}, "sites": [["Sc", "4k", 0, 0, 0.2482], ["Sc", "8n", 0, 0.3347, 0.2481], ["Ru", "2b", 0.5, 0, 0], ["Pt", "2c", 0.5, 0, 0.5], ["Pt", "4i", 0, 0.1627, 0], ["Pt", "4j", 0, 0.1692, 0.5]], "relaxed_in": "r²SCAN", "starting_structure": "a calculated one from the Alexandria database"}, "values": {"mean_charges_e": {"Sc": 1.65, "Ru": -1.33, "Pt": -1.72}, "charges_of_unlike_sites_e": {"Pt1": -1.78, "Pt2": -1.77, "Pt3": -1.63}, "mean_basin_volumes_Å3": {"Sc": 10.0, "Ru": 22.8, "Pt": 25.3}}, "ground_state": {"method": "r²SCAN", "program": "our DFT code", "energy_above_hull_meV_per_atom": 20, "magnetic_order": "none"}, "run_times": {"this_property": ["Our DFT code, r²SCAN single point with Bader charges (12 atoms, 432 k-points): 13 s on 16 vCPUs (AMD EPYC)."]}}